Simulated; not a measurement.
{"formula": "KBaSbS4", "space_group": "P2_1/m", "property": "spin–orbit splittings at the band edges", "method": {"name": "r²SCAN with spin–orbit coupling", "program": "dft", "known_error": "In our tests on 11 semiconductors with no atom heavier than tellurium, r²SCAN's split-off energies were typically 5% under the measured ones (in Carrier and Wei, arXiv:cond-mat/0403409), while its gaps are usually too narrow, and its spin splittings have had only one test against measurement (Sakano et al., arXiv:1205.3005)."}, "notes": ["The bands, and so the gap, were made self-consistent with spin–orbit coupling, with no atom moved.", "The crystal has an inversion, which with time reversal keeps every level twofold, so no band's spins are split.", "The remaining notes are on the crystal's structure and ground state.", "The gap in r²SCAN+rVV10 is typically 20 to 30% too narrow, by our tests."], "structure": {"cell": {"a": 7.203, "b": 6.957, "c": 8.762, "beta": 107.33}, "sites": [["K", "2e", 0.2245, 0.25, 0.4327], ["Ba", "2e", 0.2685, 0.25, 0.9442], ["Sb", "2e", 0.7105, 0.25, 0.7922], ["S", "2e", 0.8856, 0.25, 0.0661], ["S", "2e", 0.9117, 0.25, 0.6291], ["S", "4f", 0.5008, 0.012, 0.2555]], "relaxed_in": "r²SCAN+rVV10", "starting_structure": "a calculated one from the Alexandria database"}, "values": {"r²SCAN_gap_without_the_coupling_eV": 2.28, "r²SCAN_gap_with_the_coupling_eV": 2.28, "valence_top_at": "Γ", "conduction_bottom_at": "Γ", "valence_spin_splitting_meV": 0, "valence_spin_splitting_coefficient_α_eV_Å": 0, "conduction_spin_splitting_meV": 0, "conduction_spin_splitting_coefficient_α_eV_Å": 0}, "ground_state": {"method": "r²SCAN+rVV10", "program": "dft", "energy_above_hull_meV_per_atom": 19, "magnetic_order": "none"}, "notes_on_the_results": {"notes": ["Without the coupling, neither edge is a threefold level that lies clear of the other bands, so no split-off energy is given."]}, "run_times": {"this_property": ["r²SCAN single point (14 atoms, 24 k-points): 15 s on 4 vCPUs (Intel Xeon).", "r²SCAN single point (14 atoms, 96 k-points): 9 s on 16 vCPUs (Intel Xeon).", "r²SCAN single point with band energies (14 atoms, 24 k-points, bands at 76 k-points): 13 s on 16 vCPUs (Intel Xeon).", "r²SCAN single point with band energies (14 atoms, 24 k-points, bands at 10 k-points): 20 s on 4 vCPUs (Intel Xeon).", "r²SCAN+SOC single point with band energies (14 atoms, 24 k-points, with a search for the band edges over many further k-points): 16 s on 16 vCPUs (Intel Xeon).", "Together these used 12 vCPU-minutes."]}}